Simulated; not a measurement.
{"formula": "ZrNiRhIn", "space_group": "F-43m", "property": "relaxed structure and formation energy", "method": {"name": "r²SCAN", "program": "dft", "known_error": "On magnetic metals in our tests, it missed measured formation enthalpies by 0.08 eV per atom and volumes by 2% on average. Its competing phases and elements may have used any of our builds. Put on one zero, their energies agreed within 0.13 meV per atom in nine of ten, but about one magnetic run in fifty ended in another state."}, "notes": ["A learned potential took the relaxation's first steps, and DFT finished it. No distortion of lower symmetry was looked for, except any that an order of spins or orbitals brings, so the crystal may be unstable against one.", "The hull is built from a list of measured and predicted phases of these elements, in the same method. Most of those were relaxed by a learned potential and then loosely by DFT, which in a few left the potential's cell as it was.", "In our tests the cohesive energies of 22 transition metals missed by 0.4 eV per atom on average, and a compound carries its elements' errors in proportion.", "The states at the Fermi level are averaged over about 0.1 eV.", "Our list of phases has no other structure of this formula, so none was compared.", "r²SCAN can give a metal moments that are too large, or that the real one lacks, and can choose the wrong order."], "structure": {"cell": {"a": 6.391}, "sites": [["Zr", "4a", 0, 0, 0], ["Ni", "4c", 0.25, 0.25, 0.25], ["Rh", "4d", 0.75, 0.75, 0.75], ["In", "4b", 0.5, 0.5, 0.5]], "relaxed_in": "r²SCAN", "before_relaxation": {"source": "a calculated one from the Open Quantum Materials Database", "space_group": "F-43m", "cell": {"a": 6.436}, "sites": [["Zr", "4a", 0, 0, 0], ["Ni", "4c", 0.25, 0.25, 0.25], ["Rh", "4d", 0.75, 0.75, 0.75], ["In", "4b", 0.5, 0.5, 0.5]]}}, "values": {"formation_energy_eV_per_atom": -0.599, "energy_above_hull_meV_per_atom": 46, "cohesive_energy_eV_per_atom": 5.14, "band_gap_eV": 0.0, "states_at_fermi_level_per_eV_per_atom": 0.38, "unenhanced_sommerfeld_coefficient_mJ_per_K2_per_mol_of_atoms": 0.9, "density_g_per_cm3": 9.35, "volume_Å3_per_atom": 16.32, "magnetic_order": "antiferromagnetic", "kind_of_order_is_decided_in_this_method": true, "net_moment_μB_per_formula_unit": 0.0, "dimensions_of_bonding": 3, "is_polar": false, "nearest_neighbours_Å": {"Ni–In": 2.77, "Zr–Ni": 2.77, "Zr–Rh": 2.77}, "neighbours": {"Zr": "4 Ni at 2.77 Å, 4 Rh at 2.77 Å and 6 In at 3.20 Å", "Ni": "4 Zr at 2.77 Å, 4 In at 2.77 Å and 6 Rh at 3.20 Å", "Rh": "4 Zr at 2.77 Å, 4 In at 2.77 Å and 6 Ni at 3.20 Å", "In": "4 Ni at 2.77 Å, 4 Rh at 2.77 Å and 6 Zr at 3.20 Å"}, "lowest_mixture_of_other_formulas": [{"formula": "Rh2ZrIn", "space_group": "I4/mmm", "share_of_atoms": 0.5, "formation_energy_eV_per_atom": -0.85, "structure_is_from": "OQMD"}, {"formula": "ZrNiIn", "space_group": "Pmma", "share_of_atoms": 0.25, "formation_energy_eV_per_atom": -0.497, "structure_is_from": "Alexandria"}, {"formula": "ZrNi4In", "space_group": "F-43m", "share_of_atoms": 0.25, "formation_energy_eV_per_atom": -0.382, "structure_is_from": "the Materials Project"}], "energy_above_that_mixture_meV_per_atom": 46}, "notes_on_the_results": {"notes": ["The formation energy is relative to ω-Zr (lower in r²SCAN than its usual form), ferromagnetic fcc Ni, fcc Rh and tetragonal In."]}, "run_times": {"relaxation_and_ground_state": ["The learned potential PET-OMat, first guess at the structure, which DFT may not use (4 atoms): 8 s on 4 vCPUs (AMD EPYC).", "r²SCAN single point, 10 runs: from 5 s (4 atoms, 8×8×8 k-mesh, light settings) to 21 s (8 atoms, 256 k-points, spin-polarised, light settings) on 4 vCPUs (AMD EPYC), summing to 1.7 min.", "r²SCAN single point (8 atoms, 1,728 k-points, spin-polarised): 23 s on 16 vCPUs (AMD EPYC).", "r²SCAN relaxation, 6 runs (4 atoms): from 8 s (8×8×8 k-mesh, spin-polarised, 2 steps) to 17 s (3,456 k-points, 4 steps) on 4 vCPUs (AMD EPYC), summing to 88 s.", "r²SCAN single point with band energies (8 atoms, 1,728 k-points, bands at 180 k-points, spin-polarised): 34 s on 16 vCPUs (AMD EPYC).", "Together these used 28 vCPU-minutes."]}}